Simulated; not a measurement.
{"conductor": "Cu (fcc)", "fault": "extrinsic stacking fault on (1 1 1), with the vector 1/6[1 1 -2] on each of two planes", "series": ["Planar faults in Cu (fcc)", "The extrinsic stacking fault on (1 1 1), with the vector 1/6[1 1 -2] on each of two planes, in fcc conductors"], "method_of_the_energies": "Plane-wave PAW DFT in our DFT code, at 0 K, without vibrations or spin–orbit coupling. The periodic cell has 20 atoms, and two faults about 21 Å apart, which an inversion makes alike. r²SCAN relaxed its atoms (to 0.015 eV/Å, on a coarser mesh, and without the program's test for saddles) and its third vector. The energies are single points on a mesh of 2,168 k-points in the whole zone, in 2 layers along the normal, with a Gaussian smearing of 0.15 eV extrapolated to none, and with the search for lower electronic states on. Those in PBEsol and RPBE are on r²SCAN's structures, scaled evenly to each method's own bulk volume. The plane waves fade out smoothly around 450 eV in r²SCAN, 450 eV in PBEsol and 450 eV in RPBE. The fault's energy is the excess over the perfect crystal, on the same k-points in the plane, so that much of their error cancels.", "method_of_the_resistance": "Landauer transmission at zero bias between two semi-infinite perfect crystals, from plane-wave PAW DFT in our DFT code, in r²SCAN, PBEsol and LAK (the meta-GGA of Lebeda, Aschebrock and Kümmel), all on one structure. The junction's potential comes from a slab of 25 atoms, with about 15 Å or more of each crystal, k-points that span 38 Å or more, a Gaussian smearing of 0.1 eV and no search for lower electronic states. The program then solved that slab again with Fermi–Dirac occupations at 300 K, on k-points that it chose for an error of 2% in the resistance (2916 inequivalent ones in r²SCAN, where the table of runs counts the first run's). Each crystal's potential comes from a bulk run of its own. The plane waves fade out smoothly around 450 eV in r²SCAN, 360 eV in PBEsol and 570 eV in LAK. The conductance per area, G, is averaged over the electrons' energies at 300 K, with the atoms at rest, and is summed over 2,681 inequivalent k-points in r²SCAN, which the program refined. With G₁ and G₂ the perfect crystals' ballistic conductances, the specific resistance is 1/G − (1/G₁ + 1/G₂)/2, a formula that takes the arriving electrons' directions to be randomised. 1 fΩ m² is 10⁻¹⁵ Ω m². The junction is one fault of the periodic cell, cut midway to the next on each side, and not relaxed again.", "structure_found_by": "The crystal above each of two neighbouring planes was moved by the vector. r²SCAN relaxed that from a shaken start, in its smallest repeat. So it's the sharp fault, with no search for a wider or rebuilt one.", "tests": "For four faults in Cu, Ru and NiAl, a cell about 1.5 times as long, on finer meshes, changed the energy by under 1% and the resistance by under 3%. On 15 ordered grain boundaries in 11 conductors, 25 Å of each crystal in the slab changed the resistance by at most 0.5%. As a second code, SIESTA with TBtrans repeated 21 of our smaller general boundaries and faults in PBEsol, on the same structures and by the same formula. Of those, 9 had guests, and all were drawn at random. Our DFT code's whole resistance differed from SIESTA's by a median 0.9%, and by at most 19%.", "lab_check": "This method missed its lab check. Aluminium's coherent twin resisted 9 times as much as in its one measurement, in each of two programs. Stacking faults in Al and Au differed from uncertain measurements by a factor of 1.5 on average. These energies haven't been compared with measurements.", "geometry": {"r²SCAN_lattice_constants_A": [3.576, 3.576, 3.576], "further_slide_as_it_relaxed_A": 0.0}, "energy_J_m2": {"r²SCAN": 0.053, "PBEsol": 0.05, "RPBE": 0.042}, "resistance": {"r²SCAN": {"specific_resistance_fOhm_m2": 0.0333, "conductance_per_fOhm_m2": 1.077, "perfect_crystal's_ballistic_conductance_per_fOhm_m2": 1.12, "percent_of_channels_reflected": 3.59, "program's_estimate_of_the_k_sum's_error_in_the_conductance_percent": 0.6}, "PBEsol": {"specific_resistance_fOhm_m2": 0.0359, "conductance_per_fOhm_m2": 1.073, "perfect_crystal's_ballistic_conductance_per_fOhm_m2": 1.12, "percent_of_channels_reflected": 3.85, "program's_estimate_of_the_k_sum's_error_in_the_conductance_percent": 0.5}, "LAK": {"specific_resistance_fOhm_m2": 0.0344, "conductance_per_fOhm_m2": 1.076, "perfect_crystal's_ballistic_conductance_per_fOhm_m2": 1.12, "percent_of_channels_reflected": 3.7, "program's_estimate_of_the_k_sum's_error_in_the_conductance_percent": 0.5}}, "its_range_across_methods_as_percent_of_their_mean": 7.4, "resistivity_that_one_such_fault_across_a_line_every_10_nm_would_add_uOhm_cm": {"r²SCAN": 0.333, "PBEsol": 0.359, "LAK": 0.344}, "the_fault": {"about": "In r²SCAN, against the perfect crystal with as many atoms. An atom is disturbed if its dozen or so nearest neighbours lie, as a root mean square, over 0.25 Å from their places on either side.", "repeat's_area_A2": 5.5, "excess_volume_A3_per_A2": 0.01, "disturbed_atoms_per_nm2": 54.2, "thickness_of_their_layer_A": 4.1, "change_in_pairs_within_3.05_A_per_nm2": {"Cu–Cu": 0.0}, "shortest_distances_A": {"Cu–Cu": {"here": 2.53, "in_the_bulk": 2.53}}, "roomiest_hole's_distance_to_its_atoms_A": {"here": 1.79, "in_the_bulk": 1.79}}, "structure": {"repeat_in_the_plane_A": [[2.5284, 0.0, 0.0], [1.2642, 2.1896, 0.0]], "lower_crystal": {"fills_the_heights_below_A": -1.032, "vectors_A": [[-1.2642, -2.1896, 0.0], [1.2642, -2.1896, 0.0], [0.0, -1.4597, 2.0644]], "atoms_A": [["Cu", 0.0, 0.0, 0.0]]}, "atoms_between_A": [["Cu", 0.0, 0.0, 0.0], ["Cu", 1.266, 0.727, 2.064], ["Cu", 2.53, 1.455, 4.127], ["Cu", 1.266, 2.182, 6.19], ["Cu", 1.268, 0.719, 8.258], ["Cu", 1.266, 2.178, 10.325], ["Cu", 2.528, 1.447, 12.392], ["Cu", 1.264, 2.176, 14.461], ["Cu", 1.265, 0.715, 16.523], ["Cu", 2.529, 1.444, 18.587], ["Cu", 1.267, 2.173, 20.651]], "upper_crystal": {"fills_the_heights_above_A": 21.683, "vectors_A": [[-1.2642, -2.1896, 0.0], [1.2642, -2.1896, 0.0], [0.0, -1.4597, 2.0644]], "atoms_A": [["Cu", 0.003, -0.017, 20.651]]}}, "run_times": ["r²SCAN relaxation of the bulk, in our DFT code (1 atoms): 6 s on 16 vCPUs (AMD EPYC).", "r²SCAN relaxation of the faulted cell, in our DFT code (20 atoms): 8 s on one H200.", "r²SCAN single points of the grains' perfect crystals, in our DFT code, 2 runs (1 atoms): 11 to 17 s each on one H200.", "r²SCAN single point of the bicrystal, in our DFT code (20 atoms): 28 s on one H200.", "PBEsol relaxation of the bulk, in our DFT code (1 atoms): 6 s on 16 vCPUs (AMD EPYC).", "PBEsol single point of the bicrystal, in our DFT code (20 atoms): 40 s on one H200.", "PBEsol single points of the grains' perfect crystals, in our DFT code (1 atoms): 17 s on one H200.", "RPBE relaxation of the bulk, in our DFT code (1 atoms): 6 s on 16 vCPUs (AMD EPYC).", "RPBE single point of the bicrystal, in our DFT code (20 atoms): 20 s on one H200.", "RPBE single points of the grains' perfect crystals, in our DFT code (1 atoms): 16 s on one H200.", "r²SCAN transmission in our DFT code (25 atoms): 96 s on one H200.", "PBEsol transmission in our DFT code (25 atoms): 77 s on one H200.", "LAK transmission in our DFT code (25 atoms): 126 s on one H200."]}